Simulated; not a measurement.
{"formula": "GeSe", "space_group": "Pnma", "property": "the electronic and static permittivities, Born charges and optical vibrations at Γ", "method": {"name": "the dielectric response, starting from the crystal as relaxed in PBE0", "program": "our DFT code", "run_in": "PBE0", "by_quantity": ["birefringence: PBE0, of the electrons alone, at long wavelengths; in size", "refractive index: PBE0, of the electrons alone, at long wavelengths"], "in_general": "Perturbation theory gives the electronic permittivity and, except in most magnets, the Born charges. Where it can't take the ground state's functional, another stands in. Harmonic vibrations give the ions' part. Against measurements, r²SCAN's electronic permittivity was typically 5% off (HSE06's 2%), at worst 31% high or 66% low, and the top frequency 3%. Across 120 crystals, r²SCAN's static permittivity was typically 4% off below 20, and 21% above. Our DFT code gives the electrons' response and force constants. A repeat uses VASP. Our own scripts take slopes where runs give only forces or Berry phases, impose symmetry and sum rules, find the modes, and apply Gonze and Lee's formulas.", "caveats": ["Our DFT code calculated the response to a field and the vibrations at Γ by perturbation theory in PBE0, for the relaxed crystal. The force constants come from a coarser k-mesh than usual, and are corrected by the change that r²SCAN shows between the two. The field's k-mesh was a little too coarse. So the response is corrected by two thirds of the change that r²SCAN shows from that mesh to a converged one, since HSE06's electronic permittivity changed by about that share in our tests."]}, "values": {"electronic_permittivity": 11.19, "static_permittivity": 17.5, "refractive_index": 3.346, "birefringence": 0.344, "lowest_optical_vibration_at_Γ_in_cm⁻¹": 31, "highest_vibration_at_Γ_without_the_longitudinal_shift_in_cm⁻¹": 241, "highest_vibration_at_Γ_with_the_longitudinal_shift_in_cm⁻¹": 241}, "structure": {"cell": {"a": 11.148, "b": 3.817, "c": 4.552}, "sites": [["Ge", "4c", 0.1279, 0.25, 0.1161], ["Se", "4c", 0.3507, 0.25, 0.9897]], "relaxed_in": "PBE0", "starting_structure": "a measured one from the Crystallography Open Database"}, "notes_on_the_results": {"notes": ["Our DFT code calculated the response to a field and the vibrations at Γ by perturbation theory in PBE0, for the relaxed crystal. The force constants come from a coarser k-mesh than usual, and are corrected by the change that r²SCAN shows between the two. The field's k-mesh was a little too coarse. So the response is corrected by two thirds of the change that r²SCAN shows from that mesh to a converged one, since HSE06's electronic permittivity changed by about that share in our tests. Uncorrected, its mean is 11.03.", "Electronic permittivity ε∞, with the ions held: 9.99 along a, 12.28 along b and 11.31 along c, with a mean of 11.19. Well below the gap and above the vibrations, the mean gives a refractive index of 3.346, and the birefringence is 0.344. Light that passes straight through the layers has indices of 3.364 and 3.504, which differ by 0.140.", "Born charges in e, as means over directions: Ge +2.59 (principal values +1.97, +2.75 and +3.06), Se −2.59 (principal values −3.17, −3.06 and −1.54).", "Static permittivity, with the ions free and the cell held: 13.8 along a, 21.8 along b and 16.8 along c, with a mean of 17.5. For a field straight across the layers it is 13.8. Of the 6.27 that the ions add to the mean, 3.17 comes from the vibration at 163 cm⁻¹ (kinetic energy 52% Ge and 48% Se), 1.21 from that at 201 cm⁻¹ (54% Ge and 46% Se) and 0.75 from that at 198 cm⁻¹ (51% Se and 49% Ge). The lowest vibration that adds 0.1 or more is at 78 cm⁻¹ (54% Se and 46% Ge), and adds 0.29. The polar vibrations' mean frequency, weighted by what each adds and taken over inverse squares, is 157 cm⁻¹.", "Optical vibrations at Γ, without the longitudinal shift, run from 31 to 241 cm⁻¹, and number 21. The lowest one's kinetic energy is 52% Se and 48% Ge, and the highest one's 51% Ge and 49% Se. With the field that a long polar wave brings, the polar vibrations reach 238 cm⁻¹ at most, so the highest frequency is still the 241 of one that isn't polar."]}, "run_times": {"this_calculation": ["Our DFT code, PBE0 DFPT Γ-point phonons with their ground state (8 atoms, 36 k-points): 12 min on 16 vCPUs (AMD EPYC).", "Our DFT code, r²SCAN DFPT Γ-point phonons with their ground state, 2 runs (8 atoms): 28 s (36 k-points) and 81 s (120 k-points) on 16 vCPUs (AMD EPYC).", "Our DFT code, PBE0 single point (8 atoms, 40 k-points): 26 s on 16 vCPUs (AMD EPYC).", "Our DFT code, PBE0 DFPT permittivity and Born charges with their ground state (8 atoms, 40 k-points): 12 min on 16 vCPUs (AMD EPYC).", "Our DFT code, PBE0 DFPT permittivity and Born charges with their ground state (8 atoms, 216 k-points): 18 min on 32 vCPUs (AMD EPYC).", "Our DFT code, r²SCAN DFPT permittivity and Born charges with their ground state (8 atoms, 40 k-points): 3.0 min on 4 vCPUs (Intel Xeon).", "Our DFT code, r²SCAN DFPT permittivity and Born charges with their ground state, 2 runs (8 atoms): 3.7 min (216 k-points) and 14 min (120 k-points, 1,440-point non-uniform k-mesh for the field's response in a reduced basis) on 16 vCPUs (Intel Xeon).", "Together these used 21 vCPU-hours."]}}